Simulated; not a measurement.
{"formula": "Cs2K2CdSb2", "space_group": "R-3m", "property": "relaxed structure and formation energy", "method": {"name": "r²SCAN+rVV10", "program": "dft"}, "notes": ["A learned potential took the relaxation's first steps, and DFT finished it. No distortion of lower symmetry was looked for, except any that an order of spins or orbitals brings, so the crystal may be unstable against one.", "The values with spin–orbit coupling rest on a further run, with no atom moved. All the others leave it out.", "The hull is built from a list of measured and predicted phases of these elements, in the same method. Most of those were relaxed by a learned potential and then loosely by DFT, which in a few left the potential's cell as it was.", "The formation energy is relative to bcc Cs, bcc K, hcp Cd and rhombohedral Sb.", "Our list of phases has no other structure of this formula, so none was compared.", "Without spin–orbit coupling, a narrow gap in r²SCAN+rVV10 of a compound of Sb, Te, Hg or Tl can be too wide as well as too narrow."], "structure": {"cell": {"a": 6.138, "c": 31.842}, "sites": [["Cs", "6c", 0, 0, 0.2046], ["K", "6c", 0, 0, 0.3827], ["Cd", "3a", 0, 0, 0], ["Sb", "6c", 0, 0, 0.0831]], "relaxed_in": "r²SCAN+rVV10", "before_relaxation": {"source": "a calculated one from the Open Quantum Materials Database", "space_group": "R-3m", "cell": {"a": 6.236, "c": 32.12}, "sites": [["Cs", "6c", 0, 0, 0.2074], ["K", "6c", 0, 0, 0.3836], ["Cd", "3a", 0, 0, 0], ["Sb", "6c", 0, 0, 0.0837]]}}, "values": {"formation_energy_eV_per_atom": -0.536, "energy_above_hull_meV_per_atom": 32, "cohesive_energy_eV_per_atom": 2.01, "band_gap_eV": 1.0, "gap_is_direct": false, "least_direct_gap_eV": 1.13, "density_g_per_cm3": 3.36, "volume_Å3_per_atom": 49.47, "magnetic_order": "none", "formation_energy_with_spin_orbit_eV_per_atom": -0.538, "band_gap_with_spin_orbit_eV": 0.97, "least_direct_gap_with_spin_orbit_eV": 0.97, "dimensions_of_bonding": 3, "is_polar": false, "nearest_neighbours_Å": {"Cd–Sb": 2.65, "K–Sb": 3.7, "Cs–Sb": 3.83}, "neighbours": {"Cs": "4 Sb (3 at 3.83 and 1 at 3.87 Å), 3 Cs at 4.29 Å and 3 K at 4.35 Å", "K": "3 Sb at 3.70 Å, 3 Cd at 3.88 Å, 3 Cs at 4.35 Å and 3 K at 4.74 Å", "Cd": "2 Sb at 2.65 Å (180° apart) and 6 K at 3.88 Å", "Sb": "1 Cd at 2.65 Å, 3 K at 3.70 Å and 4 Cs (3 at 3.83 and 1 at 3.87 Å)"}, "lowest_mixture_of_other_formulas": [{"formula": "CsK2Sb", "space_group": "Fm-3m", "share_of_atoms": 0.571, "formation_energy_eV_per_atom": -0.595, "structure_is_from": "the Materials Project"}, {"formula": "CsCdSb", "space_group": "P4/nmm", "share_of_atoms": 0.429, "formation_energy_eV_per_atom": -0.534, "structure_is_by_analogy": true}], "energy_above_that_mixture_meV_per_atom": 32}, "notes_on_the_results": {"notes": ["No moments survive from a start with parallel spins.", "The band gap is indirect, from the zone-boundary point k = (0.5, 0, 0.5) to Γ. The least direct gap lies at Γ. Here k is in the reciprocal axes of the conventional cell."], "on_the_method": {"known_error": "On compounds with a large volume per atom in our tests, it missed measured formation enthalpies by 0.06 eV per atom and volumes by 1.7% on average. Its competing phases and elements may have used any of our builds. Put on one zero, their energies agreed within 0.13 meV per atom in nine of ten, but about one magnetic run in fifty ended in another state."}}, "run_times": {"relaxation_and_ground_state": ["The learned potential PET-MAD, first guess at the structure, which DFT may not use (7 atoms): 11 s on 4 vCPUs (AMD EPYC).", "r²SCAN+rVV10 single point, 2 runs (7 atoms): 5 s (25 k-points) and 7 s (32 k-points, spin-polarised) on 4 vCPUs (AMD EPYC).", "r²SCAN+rVV10 relaxation (7 atoms, 64 k-points, 6 steps): 11 s on 4 vCPUs (AMD EPYC).", "r²SCAN+rVV10 relaxation (7 atoms, 108 k-points, 2 steps): 5 s on 16 vCPUs (AMD EPYC).", "r²SCAN+rVV10 single point with band energies, 2 runs (7 atoms, 32 k-points): 7 s (bands at 19 k-points) and 18 s (bands at 40 k-points) on 4 vCPUs.", "r²SCAN+rVV10+SOC single point with band energies (7 atoms, 25 k-points, bands at 8 k-points): 7 s on 16 vCPUs (Intel Xeon).", "Together these used 7.1 vCPU-minutes."]}}